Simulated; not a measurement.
{"formula": "Rh2InGa2", "space_group": "P4/mbm", "property": "electric field gradients and quadrupole couplings", "method": {"name": "r²SCAN", "program": "dft", "known_error": "In our tests on 74 crystals, 83 quadrupole couplings of various elements lay typically 10% from the measured ones, and within 25% four times in five, though small ones can be far off."}, "notes": ["The gradients are for atoms at rest. Vzz is the tensor's principal value of largest size. A coupling is the size of eQVzz/h, for the isotope's tabulated quadrupole moment Q (Stone, IAEA, INDC(NDS)-0833, 2021).", "Spin–orbit coupling is left out, which can move the gradients at and beside In. In our tests it moved some heavy elements' by next to nothing, and Bi's in Bi₂Se₃ by over half."], "caution": "Some of these results are doubtful; see the notes after them.", "structure": {"cell": {"a": 7.219, "c": 3.005}, "sites": [["Rh", "4g", 0.1523, 0.6523, 0], ["In", "2a", 0, 0, 0], ["Ga", "4h", 0.3574, 0.8574, 0.5]], "relaxed_in": "r²SCAN", "starting_structure": "a calculated one from the Alexandria database"}, "values": {"sites": {"Rh": {"Vzz_1e21_V_per_m2": 2.5, "asymmetry": 0.42}, "In": {"Vzz_1e21_V_per_m2": 24.5, "asymmetry": 0.0, "isotope": "115In", "quadrupole_coupling_size_MHz": 457, "highest_NQR_line_MHz": 76.1}, "Ga": {"Vzz_1e21_V_per_m2": -5.78, "asymmetry": 0.47, "Vzz_axis": "at right angles to c", "isotope": "69Ga", "quadrupole_coupling_size_MHz": 23.9, "highest_NQR_line_MHz": 12.4}}}, "ground_state": {"method": "r²SCAN", "program": "dft", "energy_above_hull_meV_per_atom": 89, "magnetic_order": "none"}, "notes_on_the_results": {"notes": ["By Löwdin's projections, Ga's p orbital along the axis of Vzz holds 0.79 electrons, and the two across it 0.68 each on average. These counts move charge from anions to cations, so they compare only between sites with like neighbours, and to about 0.03 electron. In our tests an imbalance of under 0.2 electron followed the gradient poorly.", "At Rh and In, a coarser mesh of k-points may change the gradient by up to a quarter, or by 0.04 × 10²¹ V/m² where it is small."]}, "run_times": {"this_property": ["r²SCAN single point with electric field gradients (10 atoms, 2,432 k-points): 18 s on 16 vCPUs (AMD EPYC).", "r²SCAN single point with electric field gradients (10 atoms, 1,176 k-points): 22 s on 4 vCPUs (AMD EPYC).", "r²SCAN single point (10 atoms, 550 k-points): 19 s on 4 vCPUs (AMD EPYC).", "Together these used 7.5 vCPU-minutes."]}}